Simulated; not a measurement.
{"property": "cleavage", "host": "TiB2", "host_structure": "AlB2-type", "plane": "(1 0 -1 0)", "series": ["The cleavage of AlB2-type TiB2", "The cleavage of AlB2-type crystals on (1 0 -1 0)"], "definition": "The work of separation is the energy to part the crystal at a cut, per unit area, and so is the sum of the two new faces' energies. The rigid one moves the two sides apart with no atom relaxed, and the traction is its slope with the opening. The cut is the one with the lowest relaxed work that was found in the plane's own cell, and the lowest work also counts any wider cell that was searched. Griffith's toughness is the stress intensity at which a sharp mode-I crack on this plane releases the lowest work, by anisotropic elasticity in plane strain. It is given as a range over the directions of the crack's front. It leaves out lattice trapping and plastic flow, so a ductile metal's real toughness is far higher. The z axis is the plane's normal, so a slab's upper face is (1 0 -1 0).", "method": "r²SCAN in VASP 6.6.1 (a patched build), on 18 atoms that are 15.7 Å thick, in a cell of 3.02 × 3.22 Å, with about 12.5 Å of vacuum once they're apart. The learned potential PET-MAD ranked 3 cuts of the plane's own cell, and searched the lowest for other forms, in 92 relaxations from shakes and bursts of heat. It searched 3 doubled cells likewise, for reconstructions and stepped cuts, in 1132 more. r²SCAN then relaxed the starts that are listed, and every value and structure here is DFT's. No atom was added or removed, and a reconstruction of a longer period would be missed. Proposed forms in which a layer peels off were left out, since in a metastable crystal they begin another phase. So were clean faces on which the search's heat or hard shakes had put an atom on another element's site, or sunk one metal below another, which takes diffusion. The slab's middle, with 4 of its atoms, was held as in the crystal. The rest was relaxed on 98 k-points, and the energy is on 242 k-points, with Methfessel–Paxton smearing of 0.2 eV and, where its faces differ, a dipole correction. A relaxation had that only if the slab has a gap and its two vacuum levels differ by over 1 eV. The closed cell has the same points in the plane, and its cut was opened by lengthening its third vector, with fewer points along that as it opens, which can move the curve's tail by up to 3% of the work. All values are from plane waves to 600 eV and the PAW datasets Ti_sv_GW and B_GW. Stresses were corrected for the basis's Pulay stress. Moments, parallel on each face, were tried on any d elements among the atoms that lose bonds. A magnetic state is given if it's over 4 meV lower, so where moments are just setting in, a traction can be too high by a few per cent of the peak. PBEsol, RPBE and r²SCAN+rVV10 repeated the key energies, and the traction at r²SCAN's peak, as single points on its structures, strained to their own lattices, but for r²SCAN+rVV10, which is on r²SCAN's. The other functionals had the starting moments of r²SCAN's magnetic states, and tried no others. Bader's charges are from critic2. Its grid moves them by up to 0.02 e among the perfect crystal's like atoms, whose mean is given. Neighbours are listed out to 2.13 Å, or to 1.22 times the nearest one's distance if that is more, and gaps are those on the k-mesh. There is no spin–orbit coupling, zero-point motion or temperature.", "known_errors": "The main method missed its check against published measurements, most of them taken from abstracts or at second hand: Griffith's toughness was off by 64% (1.3 MPa√m) at the median of 12 measured planes of metallic crystals, and too low in 9, as plastic flow adds to the real one, and the order was right in 60% of the pairs whose measurements differ by over 30%. The plane of lowest toughness was one that is seen to cleave most readily in 36 of 47 crystals. In a sample of planes, a finer k-mesh or a thicker slab moved the work by under 1%, but by 3% where a face reconstructs deeply. Single points in a second code, our DFT code, on the same structures gave most works within 2%, and all within about 4%. With dispersion a slab still attracts its images: twice the vacuum raised such functionals' works by up to 0.013 J/m², which is 3% of a layered crystal's. A harder search of the wider cells was then added wherever a wider form competes, except in metallic elements, but such a plane may have a still lower one. The traction is that of the cut of the lowest rigid work, and on the learned potential another cut's peak is over 10% lower in 4% of planes.", "doubts": ["Some of these results are doubtful; see the notes after them."], "rigid_work_of_separation_J_per_m2": {"r2SCAN": 10.38, "PBEsol": 10.78, "RPBE": 9.39, "r2SCAN+rVV10": 10.93}, "relaxed_work_of_separation_J_per_m2": {"r2SCAN": 9.3, "PBEsol": 9.86, "RPBE": 8.42, "r2SCAN+rVV10": 9.87}, "relaxed_work_of_separation_in_a_wider_cell_J_per_m2": {"r2SCAN": 8.61, "PBEsol": 9.24, "RPBE": 7.77, "r2SCAN+rVV10": 9.22}, "agreement_on_the_lowest_work": "The methods span 1.47 J/m², or 17% of their mean size.", "peak_traction_GPa": {"r2SCAN": 67.4, "PBEsol": 70.0, "RPBE": 62.5, "r2SCAN+rVV10": 68.5}, "agreement_on_the_traction": "The methods span 7.5 GPa, or 11% of their mean size.", "opening_at_the_peak_r2SCAN_ang": 0.53, "Griffith_toughness_r2SCAN_MPa_sqrt_m": [2.31, 2.4], "stiffness_along_the_normal_r2SCAN_GPa": 677, "cut": {"bonds_broken_in_the_cell": "1 B–B of 1.75 Å, 6 Ti–B of 2.38 Å", "outermost_atoms": "1 B on the upper face and 1 Ti on the lower", "gap_between_its_atomic_planes_ang": 0.87, "bonds_broken_per_nm2": 71.8, "rigid_work_per_broken_bond_r2SCAN_eV": 0.9}, "perfect_crystal_r2SCAN": {"space_group": "P6/mmm (191)", "conventional_cell_to_which_the_indices_refer": {"a_ang": 3.025, "c_ang": 3.223, "gamma": 120.0}, "atoms": [{"element": "Ti", "neighbours_ang": "12 B at 2.376", "bader_charge_e": 1.51}, {"element": "B", "neighbours_ang": "3 B at 1.746", "bader_charge_e": -0.75}]}, "rigid_opening_r2SCAN": {"columns": ["opening_ang", "energy_J_per_m2", "traction_GPa", "largest_moment_muB"], "rows": ["0 | 0.0 | -0.01 | –", "0.15 | 0.319 | 38.6 | –", "0.3 | 1.067 | 58.5 | –", "0.45 | 2.016 | 66.5 | –", "0.53 | 2.553 | 67.4 | –", "0.6 | 3.024 | 66.9 | –", "0.8 | 4.308 | 60.8 | –", "1.05 | 5.686 | 48.8 | –", "1.4 | 7.057 | 30.8 | –", "1.9 | 8.275 | 19.4 | –", "2.6 | 9.323 | 11.1 | –", "3.6 | 10.051 | 4.18 | –", "apart | 10.376 | – | 0.36"]}, "starts_on_the_coarser_mesh_r2SCAN": [{"start": "the rigid cut", "work_J_per_m2": 9.3, "ended": "as the one given"}, {"start": "the rigid cut", "cut": {"bonds_broken_in_the_cell": "2 B–B of 1.75 Å, 4 Ti–B of 2.38 Å", "outermost_atoms": "1 B on both faces", "gap_between_its_atomic_planes_ang": 0.87}, "work_J_per_m2": 9.84}, {"start": "a shake of the best", "work_J_per_m2": 9.3}, {"start": "the potential's lowest", "cells": 2, "cut": "another, which is stepped", "work_J_per_m2": 8.61, "ended": "as the one given"}, {"start": "the potential's lowest", "cells": 2, "cut": "another, which is stepped", "work_J_per_m2": 8.63}], "relaxed_slab_r2SCAN": {"work_function_eV": {"upper_face": 4.69, "lower_face": 3.83}, "outermost_atoms_of_the_upper_face": [{"element": "B", "depth_ang": 0.0, "moved_outwards_ang": -0.26, "moved_sideways_ang": 0.0, "neighbours_ang": "2 B at 1.608", "bader_charge_e": -0.96}, {"element": "B", "depth_ang": 0.55, "moved_outwards_ang": 0.07, "moved_sideways_ang": 0.0, "neighbours_ang": "2 B at 1.608, 1 B at 1.803", "bader_charge_e": 0.28}, {"element": "Ti", "depth_ang": 1.53, "moved_outwards_ang": -0.04, "moved_sideways_ang": 0.0, "neighbours_ang": "2 B at 2.224, 2 B at 2.342, 4 B at 2.356, 4 B at 2.420", "bader_charge_e": 1.5}, {"element": "B", "depth_ang": 2.35, "moved_outwards_ang": 0.01, "moved_sideways_ang": 0.0, "neighbours_ang": "2 B at 1.751, 1 B at 1.803", "bader_charge_e": -0.79}], "outermost_atoms_of_the_lower_face": [{"element": "Ti", "depth_ang": 0.0, "moved_outwards_ang": -0.12, "moved_sideways_ang": 0.0, "neighbours_ang": "2 B at 2.282, 4 B at 2.324", "bader_charge_e": 1.29}, {"element": "B", "depth_ang": 0.72, "moved_outwards_ang": 0.04, "moved_sideways_ang": 0.0, "neighbours_ang": "2 B at 1.758", "bader_charge_e": -1.2}, {"element": "B", "depth_ang": 1.62, "moved_outwards_ang": 0.01, "moved_sideways_ang": 0.0, "neighbours_ang": "3 B at 1.761", "bader_charge_e": -0.84}, {"element": "Ti", "depth_ang": 2.5, "moved_outwards_ang": 0.01, "moved_sideways_ang": 0.0, "neighbours_ang": "10 B at 2.380, 2 B at 2.399", "bader_charge_e": 1.51}], "structure": {"cell_ang": [[3.025, 0.0, 0.0], [0.0, 3.223, 0.0], [0.0, 0.0, 27.3]], "atoms_ang": ["Ti 1.512 0.000 6.367", "B 0.000 -1.611 7.086", "B 1.512 -1.611 7.983", "Ti 3.025 0.000 8.862", "B 1.512 -1.611 9.749", "B 3.025 -1.611 10.617", "Ti 4.537 0.000 11.482", "B 3.025 -1.611 12.362", "B 4.537 -1.611 13.235", "Ti 6.049 0.000 14.108", "B 4.537 -1.611 14.981", "B 6.049 -1.611 15.853", "Ti 7.561 0.000 16.717", "B 6.049 -1.611 17.602", "B 7.561 -1.611 18.485", "Ti 9.074 0.000 19.302", "B 7.561 -1.611 20.288", "B 9.074 -1.611 20.834"]}}, "slab_in_the_wider_cell_r2SCAN": {"cell": "3.02 × 6.45 Å", "sort": "a stepped cut, which shares the atoms otherwise between the sides", "work_function_eV": 3.49, "outermost_atoms_of_either_face": [{"element": "Ti", "depth_ang": 0.0, "neighbours_ang": "6 B at 2.244", "bader_charge_e": 1.43}, {"element": "B", "depth_ang": 0.76, "neighbours_ang": "2 B at 1.716", "bader_charge_e": -0.8}, {"element": "B", "depth_ang": 1.56, "neighbours_ang": "2 B at 1.716, 1 B at 1.793", "bader_charge_e": -0.62}, {"element": "Ti", "depth_ang": 2.46, "neighbours_ang": "8 B at 2.376, 2 B at 2.384, 2 B at 2.440", "bader_charge_e": 1.54}], "structure": {"cell_ang": [[3.025, 0.0, 0.0], [0.0, 6.446, 0.0], [0.0, 0.0, 28.2]], "atoms_ang": ["B -1.512 -1.621 7.936", "B -1.512 1.621 7.936", "Ti -1.512 0.000 6.378", "Ti -3.024 3.223 8.835", "B -3.024 -1.468 7.140", "B -3.024 1.469 7.140", "B -3.024 -1.624 10.604", "B -3.024 1.625 10.604", "Ti -3.024 0.000 8.940", "Ti -4.537 3.223 11.481", "B -4.537 -1.627 9.729", "B -4.537 1.628 9.729", "B -4.537 -1.611 13.235", "B -4.537 1.612 13.235", "Ti -4.537 0.000 11.497", "Ti -6.049 3.223 14.108", "B -6.049 -1.611 12.362", "B -6.049 1.612 12.362", "B -6.049 -1.611 15.854", "B -6.049 1.612 15.854", "Ti -6.049 0.000 14.108", "Ti -7.561 3.223 16.719", "B -7.561 -1.611 14.981", "B -7.561 1.612 14.981", "B -7.561 -1.595 18.486", "B -7.561 1.596 18.486", "Ti -7.561 0.000 16.734", "Ti -9.073 3.223 19.276", "B -9.073 -1.598 17.612", "B -9.073 1.599 17.612", "B -9.073 -1.754 21.076", "B -9.073 1.755 21.076", "Ti -9.073 0.000 19.381", "Ti -10.586 3.223 21.838", "B -10.586 -1.602 20.280", "B -10.586 1.602 20.280"]}}, "notes_on_the_results": {"doubts": ["r²SCAN gave the host's atoms at the faces moments of up to 0.36 μB, though the crystal isn't a magnet. It tends to overstate metals' magnetism."]}, "run_times": ["r²SCAN relaxation of the crystal, in VASP (3 atoms): 252 s on 16 vCPUs (Intel Xeon).", "a search of cuts and their faces on the learned potential PET-MAD (18 atoms): 178 s on 16 vCPUs (AMD EPYC).", "r²SCAN relaxation of a slab, in VASP, 2 runs (18 atoms): 463 to 703 s each on 16 vCPUs (AMD EPYC).", "r²SCAN trial of moments, in VASP (18 atoms): 615 s on 16 vCPUs (Intel Xeon).", "r²SCAN relaxation of a slab, from a shake, in VASP (18 atoms): 895 s on 16 vCPUs (AMD EPYC).", "r²SCAN single point of a slab, in VASP, 4 runs (18 atoms): 193 to 2,797 s each on 16 vCPUs (AMD EPYC).", "r²SCAN single point of the closed cell, in VASP (18 atoms): 378 s on 16 vCPUs (AMD EPYC).", "r²SCAN single point of a partly opened cut, in VASP, 11 runs (18 atoms): 248 to 2,468 s each on 16 vCPUs (AMD EPYC, Intel Xeon).", "PBEsol relaxation of the crystal, in VASP (3 atoms): 46 s on 16 vCPUs (AMD EPYC).", "PBEsol single point of the closed cell, in VASP (18 atoms): 226 s on 16 vCPUs (AMD EPYC).", "PBEsol single point of a slab, in VASP, 3 runs (18 atoms): 345 to 1,073 s each on 16 vCPUs (AMD EPYC).", "PBEsol single point of a partly opened cut, in VASP (18 atoms): 172 s on 16 vCPUs (Intel Xeon).", "RPBE relaxation of the crystal, in VASP (3 atoms): 54 s on 16 vCPUs (AMD EPYC).", "RPBE single point of the closed cell, in VASP (18 atoms): 210 s on 16 vCPUs (AMD EPYC).", "RPBE single point of a slab, in VASP, 2 runs (18 atoms): 312 to 946 s each on 16 vCPUs (AMD EPYC, Intel Xeon).", "RPBE single point of a partly opened cut, in VASP (18 atoms): 298 s on 16 vCPUs (AMD EPYC).", "r²SCAN+rVV10 single point of the closed cell, in VASP (18 atoms): 370 s on 16 vCPUs (AMD EPYC).", "r²SCAN+rVV10 single point of a slab, in VASP, 2 runs (18 atoms): 936 to 1,555 s each on 16 vCPUs (AMD EPYC, Intel Xeon).", "r²SCAN+rVV10 single point of a partly opened cut, in VASP (18 atoms): 484 s on 16 vCPUs (AMD EPYC).", "a search of faces in a wider cell on the learned potential PET-MAD, 6 runs (36 atoms): 344 to 1,092 s each on 16 vCPUs (AMD EPYC).", "r²SCAN relaxation of a slab, in VASP, 3 runs (36 atoms): 535 to 1,069 s each on 32 vCPUs (AMD EPYC).", "r²SCAN trial of moments, in VASP (36 atoms): 788 s on 32 vCPUs (AMD EPYC).", "r²SCAN single point of a slab, in VASP, 2 runs (36 atoms): 821 to 1,451 s each on 32 vCPUs (AMD EPYC).", "PBEsol single point of a slab, in VASP, 2 runs (36 atoms): 483 to 814 s each on 32 vCPUs (AMD EPYC, Intel Xeon).", "RPBE single point of a slab, in VASP, 2 runs (36 atoms): 469 to 694 s each on 32 vCPUs (AMD EPYC, Intel Xeon).", "r²SCAN+rVV10 single point of a slab, in VASP, 2 runs (36 atoms): 616 to 1,368 s each on 32 vCPUs (AMD EPYC).", "r²SCAN phonons and stiffness of the unstrained crystal, in VASP (24 atoms): 1,337 s on 32 vCPUs (AMD EPYC)."]}